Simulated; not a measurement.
{"film": "amorphous In–Ga–Zn oxide (In:Ga:Zn = 5:1:6)", "defect": "one added H", "method": "Plane-wave PAW DFT in VASP 6.6.1, with the potentials In_d, Ga_d_GW, Zn, O and H, at 450 eV, in a periodic amorphous cell of about 72 metal atoms, made self-consistent at the one k-point (¼, ¼, ¼). Each run begins with a rough one in PBEsol, which in a charged cell gives a BRMIX warning, as it starts from neutral atoms. Every run is a single point at a structure that r²SCAN relaxed in our DFT code, in a cell that a learned potential had quenched. A defect's structure is a minimum from a search about one site. It needn't be the lowest there, nor its charge the stable one. The cell has one defect for about 100 O, and a uniform background cancels any charge. Its O are matched to the perfect film's by the least movement, which also names any vacant site, and a distance from the defect is from the nearest of that site and its H. r²SCAN and LAK are meta-GGAs, and HSE06 is a screened hybrid. A hyperfine coupling, as ESR or ENDOR sees it, is between the cell's one unpaired electron and a nucleus, with the atoms at rest, scalar relativity and no spin–orbit coupling. It has an isotropic (Fermi contact) part and a dipolar one, and its principal values include both. The core's polarisation is included for O, and left out for the metals. The nuclear g-factors are 5.586 for ¹H, −0.758 for ¹⁷O, 1.231 for ¹¹⁵In, 1.344 for ⁶⁹Ga and 0.350 for ⁶⁷Zn, from PySCF's table. An atom's spin is that within its own sphere, so the atoms' spins add up to less than one, and H's small sphere holds only about 37% of a neutral H atom's. The spread is the share of the atoms over which the spin lies, by the participation ratio of their spins' sizes. The pattern's standard deviation is that in field of all the ESR lines together, resolved splittings included, from the couplings of all the cell's In, Ga and H, taken as those isotopes, over all directions, at a g of 2 and in a much greater field. It isn't one line's width, and where one nucleus gives most of it, ESR may see separate lines. In, Ga and Zn count as bonded to O within 2.65, 2.35 and 2.5 Å, and to H within 2.45, 2.2 and 2.25, and H to O within 1.3.", "film's_making": "The film is modelled by 7 cubic, periodic and stoichiometric cells of 162 atoms, with no surface and no hydrogen of their own. A learned potential cooled each from a melt, at 10 K/ps from 1,900 to 700 K, at no pressure. 1 more of this film's cells was dropped for beginning to crystallise. r²SCAN relaxed the cells to zero pressure, though a cube keeps a shear stress of about 1 GPa, and aged them: it put a vacancy (neutral, and +2) or a proton at each O, or a hydride beside each metal atom, relaxed, undid that and relaxed again, and kept any form that was over 0.04 eV lower with no O–O or metal–metal bond. A wider search can still find lower ones. A sputtered or ALD film isn't made so, and its structure may differ.", "known_errors": "Such a form is almost never the stable one, and many sites have none. Of about 2,100, 99% lay over the mean of the two neighbouring charges in HSE06, and a neutral H atom by 1.7 to 3.2 eV. In eight small radicals in r²SCAN, each element's largest principal values were on average within 3% of those of PySCF with all electrons. In another, whose spin lies in a p orbital of O, r²SCAN's isotropic part there was 50% too large, and HSE06's 4%. At a Zn with spin in its d shell, the core's term that is left out can exceed the isotropic coupling. In six defects' cells in r²SCAN, four k-points moved the largest isotropic coupling by at most 3%, though in three the gap closed, so a larger cell, which wasn't tried, might not hold the electron so. LAK's and HSE06's values are at r²SCAN's structure, and would differ at their own. No second code has repeated a film.", "lab_check": "Against the largest principal values at ten nuclei, of interstitial Zn in ZnSe, H in CaF₂, muonium in MgO and the radicals ZnH, GaO and InO, HSE06's median miss was 5%, with eight within 30%, which passes our bars of 15% and three quarters. r²SCAN's was 5%, and LAK's 6%. But the only Ga and In among them, in GaO and InO, were 46 and 68% too small in HSE06, 30 and 44% in r²SCAN, and 10 and 12% in LAK. We found no measured coupling of a vacancy, or in a film.", "series": "Hyperfine couplings: added H atoms in amorphous In–Ga–Zn oxide (In:Ga:Zn = 5:1:6)", "cell": {"name": "cell 2, site 133", "atoms_with_no_defect": "In30 Ga6 Zn36 O90", "side_Å": 12.76, "film's_density_g/cm³": 6.14}, "charge": "0", "hydrogen_is": "H on metal", "about_this_form": ["This form is a minimum in r²SCAN, but not in HSE06. Relaxing it in HSE06 in our DFT code led to another structure, with a move of 2.0 Å and a formation energy about 3.4 eV lower, whose highest electron lies in the conduction band. All values here, HSE06's included, are at r²SCAN's structure."], "electrons": "one fewer than O²⁻, OH⁻, H⁻ and H₂ need, as with a neutral H atom or a hole on O", "spin's_spread": {"r²SCAN": 0.056, "LAK": 0.054, "HSE06": 0.042}, "atom_with_the_most_spin_in_its_sphere": {"r²SCAN": "O 158", "LAK": "O 158", "HSE06": "O 158"}, "nuclei,_which_are_any_H_and_the_atoms_with_the_most_spin_or_contact_density": [{"nucleus": "¹H of atom 162", "neighbours_(and_how_many_O_each_metal_has)": "Zn at 1.63 Å (3 O), Zn at 1.76 Å (4 O); nearest O at 2.37 and 2.42 Å", "spin_in_s,_p_and_d": {"r²SCAN": "0.079 0.001 0.000", "LAK": "0.076 0.001 0.000", "HSE06": "0.103 0.000 0.000"}, "isotropic_coupling_MHz": {"HSE06": 392}, "principal_values_MHz": {"HSE06": [390, 391, 394]}}, {"nucleus": "¹⁷O of atom 158", "neighbours_(and_how_many_O_each_metal_has)": "Zn at 1.91 Å (4 O), Zn at 1.97 Å (4 O), Zn at 2.01 Å (5 O), In at 2.30 Å (6 O)", "from_the_defect_Å": 2.37, "in_the_perfect_film": "Zn at 1.89 Å (4 O), Zn at 1.90 Å (4 O), Zn at 1.92 Å (4 O), Zn at 2.03 Å (5 O)", "moved_from_there_Å": 1.04, "spin_in_s,_p_and_d": {"r²SCAN": "0.005 0.205 0.000", "LAK": "0.005 0.213 0.000", "HSE06": "0.006 0.261 0.000"}, "isotropic_coupling_MHz": {"HSE06": -30}, "principal_values_MHz": {"HSE06": [19, 20, -129]}}, {"nucleus": "¹⁷O of atom 149", "neighbours_(and_how_many_O_each_metal_has)": "Ga at 1.82 Å (4 O), Zn at 1.87 Å (4 O), Zn at 1.95 Å (5 O)", "from_the_defect_Å": 2.42, "in_the_perfect_film": "Ga at 1.82 Å (4 O), Zn at 1.90 Å (4 O), Zn at 1.95 Å (5 O)", "moved_from_there_Å": 0.11, "spin_in_s,_p_and_d": {"r²SCAN": "0.004 0.113 0.000", "LAK": "0.004 0.117 0.000", "HSE06": "0.004 0.112 0.000"}, "isotropic_coupling_MHz": {"HSE06": -29.1}, "principal_values_MHz": {"HSE06": [-7.4, -7.8, -72.1]}}, {"nucleus": "⁶⁷Zn of atom 37", "neighbours": "O at 1.87, 1.91, 1.94 and 2.07 Å; H at 1.76 Å; nearest metal Zn at 2.79 Å", "from_the_defect_Å": 1.76, "in_the_perfect_film": "O at 1.90, 1.90, 1.92 and 2.01 Å; nearest metal Zn at 3.02 Å", "moved_from_there_Å": 0.28, "spin_in_s,_p_and_d": {"r²SCAN": "-0.013 -0.014 0.139", "LAK": "-0.013 -0.016 0.149", "HSE06": "-0.017 -0.019 0.137"}, "isotropic_coupling_MHz": {"HSE06": -73.0}, "principal_values_MHz": {"HSE06": [-48.3, -72.5, -98.2]}}, {"nucleus": "⁶⁷Zn of atom 59", "neighbours": "O at 1.89, 1.96 and 2.06 Å; H at 1.63 Å; nearest metal Zn at 2.79 Å", "from_the_defect_Å": 1.63, "in_the_perfect_film": "O at 1.89, 1.89, 2.04 and 2.07 Å; nearest metal Zn at 2.88 Å", "moved_from_there_Å": 0.19, "spin_in_s,_p_and_d": {"r²SCAN": "0.007 0.024 0.024", "LAK": "0.007 0.024 0.024", "HSE06": "0.009 0.029 0.022"}, "isotropic_coupling_MHz": {"HSE06": 34.9}, "principal_values_MHz": {"HSE06": [25.7, 28.8, 50.2]}}, {"nucleus": "⁶⁷Zn of atom 50", "neighbours": "O at 1.93, 1.98, 2.01, 2.22 and 2.37 Å; nearest metal Zn at 3.03 Å", "from_the_defect_Å": 3.54, "in_the_perfect_film": "O at 1.93, 1.99, 2.03, 2.26 and 2.29 Å; nearest metal Zn at 2.88 Å", "moved_from_there_Å": 0.12, "spin_in_s,_p_and_d": {"r²SCAN": "-0.002 -0.001 0.010", "LAK": "-0.003 -0.001 0.010", "HSE06": "-0.002 -0.001 0.006"}, "isotropic_coupling_MHz": {"HSE06": -10.4}, "principal_values_MHz": {"HSE06": [-8.8, -10.7, -11.8]}}, {"nucleus": "¹¹⁵In of atom 11", "neighbours": "O at 2.07, 2.15, 2.17, 2.20, 2.28 and 2.30 Å; nearest metal Zn at 2.90 Å", "from_the_defect_Å": 3.91, "in_the_perfect_film": "O at 2.06, 2.07, 2.15, 2.16 and 2.24 Å; nearest metal Zn at 2.92 Å", "moved_from_there_Å": 0.29, "spin_in_s,_p_and_d": {"r²SCAN": "-0.001 -0.001 0.001", "LAK": "-0.002 -0.001 0.001", "HSE06": "-0.002 -0.001 0.001"}, "isotropic_coupling_MHz": {"HSE06": -48.7}, "principal_values_MHz": {"HSE06": [-48.3, -48.7, -49.1]}}], "ESR_pattern's_standard_deviation_mT": {"whole": {"r²SCAN": 8.2, "LAK": 8.3, "HSE06": 9.5}, "without_the_nucleus_that_adds_most": {"r²SCAN": 6.0, "LAK": 6.4, "HSE06": 6.5}}, "run_times": ["r²SCAN single point with spin, and hyperfine couplings, in VASP (163 atoms): 2,018 s on 16 vCPUs (Intel Xeon).", "LAK single point with spin, and hyperfine couplings, in VASP (163 atoms): 2,865 s on 16 vCPUs (AMD EPYC).", "HSE06 single point with spin, and hyperfine couplings, in VASP (163 atoms): 4,554 s on 32 vCPUs (AMD EPYC)."]}